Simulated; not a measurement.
{"formula": "NiAuZn4", "space_group": "C2/m", "property": "orbital make-up of the electronic states", "method": {"name": "r²SCAN, with Löwdin's projections of the states", "program": "our DFT code", "known_error": "In our tests on 61 crystals, our DFT code and VASP agreed within 0.05 eV on a centre and 1 point on a share nine times in ten, but another choice of orbitals often changes a share by 10 to 60% of itself, and typically moves a centre by 0.1 eV, or by 0.3 for an early metal's d and 0.7 for a metal's p."}, "notes": ["Our DFT code projects the states on free atoms' orbitals, made orthogonal by Löwdin's method, and our own script averages over energy, so counts and shares are approximate.", "A shell's centre is the mean energy of the middle 80% of its filled states, over all its element's atoms, and its marks are the means around their 10% and 90% points. Its count includes its share of the bonds, so a formally empty shell has one too.", "In our tests against measurement (in arXiv:1505.05245 and arXiv:2007.11150), r²SCAN put the d states of Zn and Cd 1.6 to 3.2 eV too high.", "Energies are from the Fermi level, and states are counted down to −12 eV, or −17 for Zn 3d. A shell may have gaps between its marks, so its centre is a mean and needn't be a level. Weight in a distant band can pull a mark far out, and the centre too.", "Densities of states are of both spins, and are converged to about 5%, except beside narrow peaks and in dips. Those at the Fermi level are averaged over about 0.1 eV, so beside a steep edge they take in its tail.", "These states are calculated without spin–orbit coupling, which would split Au 5d."], "caution": "Some of these results are doubtful; see the notes after them.", "values": {"filled_shells": {"Ni 3d": {"electrons_per_atom": 9.1, "centre_eV": -1.68, "lower_mark_eV": -3.0, "upper_mark_eV": -0.8}, "Au 5d": {"electrons_per_atom": 9.8, "centre_eV": -5.46, "lower_mark_eV": -7.5, "upper_mark_eV": -3.9}, "Zn 3d": {"electrons_per_atom": 10.0, "centre_eV": -7.84, "lower_mark_eV": -8.5, "upper_mark_eV": -7.1}}, "states_at_the_fermi_level_per_eV_per_atom": 0.32, "mean_states_per_eV_per_atom_in_ranges_from_the_fermi_level": {"−1.5 to 0 eV": 0.57, "−0.3 to 0 eV": 0.36, "0 to 0.3 eV": 0.3, "0 to 1.5 eV": 0.26}, "shares_at_the_fermi_level_percent": {"Ni 3d": 29, "Au 5d": 3, "Zn 3d": 1, "the rest": 66}, "states_at_the_fermi_level_per_eV_per_atom_of_its_element": {"Ni 3d": 0.56, "Au 5d": 0.066, "Zn 3d": 0.007}}, "structure": {"cell": {"a": 8.61, "b": 3.566, "c": 5.655, "beta": 108.66}, "sites": [["Ni", "2a", 0, 0, 0], ["Au", "2c", 0, 0, 0.5], ["Zn", "4i", 0.334, 0, 0.1508], ["Zn", "4i", 0.3387, 0, 0.6904]], "relaxed_in": "r²SCAN", "starting_structure": "a calculated one from the Alexandria database"}, "ground_state": {"method": "r²SCAN", "program": "our DFT code", "energy_above_hull_meV_per_atom": 49, "magnetic_order": "none"}, "notes_on_the_results": {"notes": ["Within 1.5 eV of the Fermi level the density of states, per eV and atom and averaged over about 0.1 eV, is highest (1.64) at the lower end of that range. Within 1.5 eV of the Fermi level it is lowest (0.23) at the upper end of that range.", "The rest of the states lies in shells that aren't named, such as most elements' outer s, or in no orbital, as between the atoms. At the Fermi level it is so large that the named shells are a poor description. Most metals' empty p shells aren't projected on, so their neighbours' counts and shares take in part of that weight."]}, "run_times": {"this_property": ["Our DFT code, r²SCAN single point with density of states (6 atoms, 847 k-points, 4,800-point k-mesh for the density of states): 29 s on 16 vCPUs (AMD EPYC)."]}}